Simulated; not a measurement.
{"formula": "UAuGe", "space_group": "P6_3/mmc", "property": "optical response and colour of a metal", "method": {"name": "r²SCAN", "program": "our DFT code", "known_error": "In our tests on 21 metals, its reflectance near 633 nm missed the measured one by 4 percentage points in the median, but by 19 to 28 in copper, TiN and AuAl₂, and in an earlier test by 38 in VN."}, "notes": ["The spectrum is that of independent particles, without local fields or spin–orbit coupling. The free electrons' damping isn't calculated, but taken as 0.1 eV. The transitions between bands are smeared by 0.1 eV, and their lifetimes, which would smooth peaks and dips, are left out.", "A reflectance is a flat surface's at normal incidence, and the colour is that of its mirror reflection in daylight. They and ε are means over polarisations. The film is free-standing and has that mean ε, and the sunlight is AM1.5G. The sphere is far smaller than the wavelength, and a value for a range is a mean over photon energy.", "The lowest plasmon is taken as the first energy at which ε₁ rises through zero with an ε₂ under 2, or under 5 if that zero is sharp. The strongest peak of energy loss can lie far higher. Over 8 eV ε₁ often grazes zero, so the plasmon can be many eV wide, and another zero could have counted. Its energy hasn't been tested against measurement.", "The remaining notes are on the crystal's structure and ground state.", "A partly filled 5f shell has several states in r²SCAN, and a calculation can end in one that is up to 0.1 eV per atom above the lowest, with another gap and another ranking of the magnetic orders. In our tests, r²SCAN's volumes for metals with moments on uranium ran from 4% too small to 7% too large.", "DFT can miss strong correlation in the 5f bands of uranium, so the real states at the Fermi level may be quite different.", "r²SCAN can give a metal moments that are too large, or that the real one lacks, and can choose the wrong order."], "caution": "The crystal's structure or ground state is in some doubt; see the notes after the results.", "values": {"unscreened_plasma_energy_of_free_electrons_eV": 1.68, "polarisation_of_plasmon_and_onset": "along c", "lowest_plasmon_eV": 14.18, "interband_onset_eV": null, "reflectance_percent": {"450 nm": 45, "550 nm": 50, "633 nm": 52, "650 nm": 51}, "permittivity_at_633_nm": {"ε1": 5.9, "ε2": 23}, "interband_ε2": {"0.5 eV": 38, "0.75 eV": 20, "1 eV": 21, "1.25 eV": 23, "1.5 eV": 25, "2 eV": 22, "3 eV": 11, "5 eV": 9.5}, "colour_CIELAB": {"L*": 76, "a*": -1, "b*": 5, "C*": 5}, "sunlight_absorbed_by_an_opaque_piece_percent": 49, "daylight_through_a_10_nm_film_percent": 23, "width_of_hyperbolic_range_eV": null, "absorption_of_a_small_sphere_in_water_um2_per_um3": {"400 to 700 nm": 16, "700 to 1350 nm": 4.7}, "mean_interband_ε2_from_800_to_2500_nm": 23}, "structure": {"cell": {"a": 4.408, "c": 15.803}, "sites": [["U", "2a", 0, 0, 0], ["U", "2b", 0, 0, 0.25], ["Au", "4f", "1/3", "2/3", 0.1407], ["Ge", "4f", "1/3", "2/3", 0.6119]], "relaxed_in": "r²SCAN", "starting_structure": "a measured one from the Crystallography Open Database"}, "ground_state": {"method": "r²SCAN", "program": "our DFT code", "energy_above_hull_meV_per_atom": 0, "magnetic_order": "antiferromagnetic"}, "repeats": [{"of": "a metal's optical spectrum", "report": ["Where the record gives no value, any figure that this repeat has for it isn't a value either.", "Optical spectrum by independent particles, in VASP with r²SCAN, on the structure that r²SCAN relaxed in our DFT code, without local fields or spin–orbit coupling. It takes from our DFT code what the highest bands add to ε₁. The free electrons' damping isn't calculated, but taken as 0.1 eV. VASP smears the transitions by 0.25 eV, against 0.1 in our DFT code, so more of the lowest ones' absorption can show at 0.5 eV. VASP's usual k-meshes left some of the spectrum's values unsettled, so they are all from a denser run.", "The free electrons' plasma energy is 1.51 eV (1.4 across c and 1.7 along c). The plasmon is given for light polarised along c, where the crystal conducts best. That polarisation's ε₁ first rises through zero at 0.12 eV, but with an ε₂ of 168 that is too damped to count as a plasmon. The lowest zero that is sharp, or has little loss, is the plasmon at 14.19 eV.", "The transitions between bands give a mean ε₂ of 36 at 0.5 eV, 22 at 1 eV, 21 at 2 eV, 12 at 3 eV and 9.8 at 5 eV. For light polarised along c, their ε₂ is already over 1 at 0.3 eV, the lowest energy that is looked at, so no onset is given. A clear window, in which it stays under 1 just above the plasmon, is looked for only where the plasmon lies under 5 eV.", "At 633 nm (1.96 eV) the mean ε is 5.8 + 22i, which carries no surface plasmon at this wavelength, so that the quality −ε₁/ε₂ counts as 0, and a flat surface reflects 51%, as a mean over polarisations. By axis it reflects 54% across c and 45% along c, a contrast of 9 points.", "It reflects 46% at 450 nm, 49% at 550 nm and 51% at 650 nm. In daylight that is a lightness L* of 76, with a* = 1 (red is positive and green negative) and b* = 3 (yellow is positive and blue negative), for a chroma of 3.", "An opaque piece absorbs 49% of sunlight (AM1.5G), and a free film 10 nm thick, with its ε averaged over directions, would pass 23% of daylight.", "A sphere of it in water, far smaller than the wavelength, has a cross-section for absorption, in μm² for each μm³, of 15 from 400 to 700 nm and 4.2 from 700 to 1350 nm, as means over photon energy. It has no strong, clear peak between 0.5 and 5 eV, but rises to 47 by 5 eV. The sphere's plasmon needs ε₁ near −3.5 and a small ε₂.", "From 800 to 2500 nm the transitions between bands give a mean ε₂ of 25. Within that range their ε₂ is 36 at 0.5 eV, 24 at 0.75 eV, 22 at 1 eV, 24 at 1.25 eV and 25 at 1.5 eV.", "From 5.39 eV to 6.12 eV, ε₁ is negative for one polarisation and positive for another, and that is the widest of several such stretches. But to count as hyperbolic it has to be larger in size than ε₂ in both, and no such range is 0.05 eV wide. Within that stretch it comes nearest at 5.70 eV, where ε is −1.2 + 11i across c and 0.98 + 7.6i along c.", "These values are from the mean of the spectra on several k-meshes, whose plasma energies are 1.5, 1.5 and 1.5 eV.", "The order of its spins splits polarisations that the printed crystal makes alike, so we don't rely on its contrast or hyperbolic range."]}], "notes_on_the_results": {"notes": ["The free electrons' plasma energy is 1.68 eV (1.4 across c and 2.1 along c). The plasmon is given for light polarised along c, where the crystal conducts best. That polarisation's ε₁ first rises through zero at 0.87 eV, but with an ε₂ of 25 that is too damped to count as a plasmon. The lowest zero that is sharp, or has little loss, is the plasmon at 14.18 eV.", "For light polarised along c, the ε₂ of the transitions between bands is already over 1 at 0.3 eV, the lowest energy that is looked at, so no onset is given. A clear window, in which it stays under 1 just above the plasmon, is looked for only where the plasmon lies under 5 eV.", "At 633 nm, by axis, ε is 7.8 + 27i across c and 1.9 + 14i along c. Depending on the polarisation, it reflects 55% across c and 45% along c, a contrast of 11 points by the unrounded values.", "The absorption of a small sphere of it in water has no strong, clear peak between 0.5 and 5 eV, but rises to 49 μm² per μm³ by 5 eV. The sphere's plasmon needs ε₁ near −3.5 and a small ε₂.", "From 5.53 eV to 6.12 eV, ε₁ is negative for one polarisation and positive for another, and that is the widest of several such stretches. But to count as hyperbolic it has to be larger in size than ε₂ in both, and no such range is 0.05 eV wide. Within that stretch it comes nearest at 5.79 eV, where ε is −1.5 + 11i across c and 1.2 + 7.5i along c.", "r²SCAN puts the filled d bands of Au too high, so any transitions from them begin too low, in a true metal by some tenths of an eV. These are the figures of the magnetic order that is given, and can change much with that order. The plasma energy and colour can be far off if the moments are false. Correlation, which makes the electrons of a narrow f band heavier, is left out, so the real plasma energies are probably lower. Its magnetic order, with its orbitals, has less symmetry than the structure, and so adds to any difference between polarisations. Domains, or warmth, would average that part out. r²SCAN misplaces the f levels of uranium, so the transitions from or to them are unreliable.", "The order of its spins splits polarisations that the structure makes alike, so its contrast between polarisations and any hyperbolic range may owe something to that order, and aren't given as values.", "The remaining notes are on the crystal's structure and ground state.", "Learned potentials relaxed some other structures of this formula and put them higher, and DFT didn't calculate them, so one may still be lower.", "The ground state's moments on uranium are the spins alone, without the orbital moments that spin–orbit coupling brings. The real moments on uranium, and their order, may be quite different, and in many such metals they vanish.", "In its magnetic order, a distortion strains the crystal by up to 0.2% and shifts atoms by up to 0.02 Å, which is averaged out in the structure that is given."]}, "run_times": {"this_property": ["Our DFT code, r²SCAN single point with independent-particle optics (24 atoms, 180 k-points, 246 empty bands, k·p interpolation between the k-points, spin-polarised): 4.7 h on 16 vCPUs (AMD EPYC)."]}}